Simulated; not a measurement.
{"formula": "C12H12CoN4O4", "space_group": "C2/c", "property": "effective masses", "method": {"name": "r²SCAN+rVV10 without spin–orbit coupling or phonons, as the bare bands' conductivity masses, averaged over each edge's carriers at 300 K", "program": "The DFT code and BoltzTraP2 26.3.1", "known_error": "We have no test on magnets or on bands as narrow as its electrons' and holes', whose masses depend strongly on the functional, and whose real carriers often hop as small polarons."}, "notes": ["A carrier's mass is the harmonic mean over directions.", "The distance to the next band is the least at one k-point, among the states within 0.1 eV of the edge.", "The masses are averaged over magnetic domains.", "The moments are held in their order, which a real crystal may have lost at 300 K. Another order, even of nearly the same energy, can halve or double a heavy mass.", "Values are capped at 50 mₑ. A heavier mass is only rough, and the interpolation's noise can make it far too light.", "The remaining notes are on the crystal's structure and ground state.", "Without a U, the gap in r²SCAN+rVV10 of a compound with moments on an open d shell can be several times too narrow.", "r²SCAN+rVV10 can choose the wrong magnetic order, or give one to a crystal that really has none."], "caution": "Some of these results are doubtful; see the notes after them.", "structure": {"cell": {"a": 15.986, "b": 5.49, "c": 16.132, "beta": 116.48}, "sites": [["Co", "4e", 0, 0.1662, 0.25], ["C", "8f", 0.0008, 0.3328, 0.7026], ["C", "8f", 0.1549, 0.288, 0.5725], ["C", "8f", 0.1966, 0.0383, 0.3995], ["C", "8f", 0.2005, 0.3198, 0.2967], ["C", "8f", 0.2042, 0.1554, 0.655], ["C", "8f", 0.2082, 0.4489, 0.5473], ["O", "8f", 0.002, 0.1292, 0.6676], ["O", "8f", -0.0005, 0.4629, 0.3328], ["N", "8f", 0.0627, 0.2548, 0.5199], ["N", "8f", 0.1489, 0.1704, 0.3221], ["H", "8f", 0.0251, 0.1762, 0.5493], ["H", "8f", 0.0293, 0.3514, 0.4606], ["H", "8f", 0.1546, 0.0774, 0.9204], ["H", "8f", 0.1625, 0.4239, 0.2339], ["H", "8f", 0.1674, 0.0315, 0.6794], ["H", "8f", 0.1752, 0.4458, -0.016]], "relaxed_in": "r²SCAN+rVV10", "starting_structure": "a measured one from the Crystallography Open Database"}, "values": {"electron_mass_mₑ": "over 50", "electron_masses_by_direction_mₑ": {"at 12° from the normal to the bc plane": "over 50", "at 12° from c": "over 50", "along b": "over 50"}, "electron_density_of_states_mass_mₑ": 21, "effective_density_of_conduction_states_at_300_K_per_cm3": 2.4e+21, "distance_to_the_next_conduction_band_of_its_spin_eV": 0.0, "hole_mass_mₑ": "over 50", "hole_masses_by_direction_mₑ": {"along b": 44, "at 4° from the normal to the bc plane": 48, "at 4° from c": "over 50"}, "hole_density_of_states_mass_mₑ": 13, "effective_density_of_valence_states_at_300_K_per_cm3": 1.2e+21, "distance_to_the_next_valence_band_of_its_spin_eV": 0.0}, "ground_state": {"method": "r²SCAN+rVV10", "program": "dft", "energy_above_hull_meV_per_atom": 161, "magnetic_order": "antiferromagnetic"}, "notes_on_the_results": {"notes": ["Electrons: 300 mₑ at 12° from the normal to the bc plane, 5000 at 12° from c and 6900 along b, with a harmonic mean of 810. Their density-of-states mass, with all bands and valleys, is 20.9 mₑ. At the edge's own wavevector, the next band of its spin lies 0.02 eV higher. Among the states within 0.1 eV of the edge, that vertical distance falls to zero.", "Holes: 44.0 mₑ along b, 48.0 at 4° from the normal to the bc plane and 430 at 4° from c, with a harmonic mean of 65. Their density-of-states mass, with all bands and valleys, is 13.1 mₑ. At the edge's own wavevector, the next band of its spin lies 0.03 eV lower. Among the states within 0.1 eV of the edge, that vertical distance falls to zero.", "HSE06 puts a band edge in another valley, so the masses may differ from these.", "The gap of these bands, 1.76 eV, is well under HSE06's, 3.68, but HSE06 can overstate the gaps of such compounds, so either may be the nearer.", "The magnetic cell is twice as large as the crystal's primitive cell. That folds the bands, so the next band can be the same one, brought from another wavevector.", "The interpolation failed our checks on a uniform k-mesh of 60 points, so these masses are from one of 350, with any finer points near the band edges."]}, "run_times": {"this_property": ["r²SCAN+rVV10 single point with band energies, 21 runs (132 atoms, 50 k-points, spin-polarised): from 2.4 min (bands at 2 k-points) to 13 min (bands at 176 k-points) on 16 vCPUs, summing to 2.6 h.", "BoltzTraP2, band interpolation and Boltzmann transport, 3 runs (132 atoms, 24 bands): from 4 s (128 irreducible k-points) to 6 s (746 irreducible k-points) on 4 vCPUs (AMD EPYC), summing to 15 s.", "Together these used 42 vCPU-hours."]}}